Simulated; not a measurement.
{"formula": "Cs3Sm2BiTe6", "space_group": "C2/m", "property": "relaxed structure and formation energy", "method": {"name": "r²SCAN+rVV10", "program": "Our DFT code, and our DFT code for spin–orbit coupling"}, "notes": ["A learned potential took the relaxation's first steps, and DFT finished it. No distortion of lower symmetry was looked for, except any that an order of spins or orbitals brings, so the crystal may be unstable against one.", "The values with spin–orbit coupling rest on a further run, with no atom moved. All the others leave it out. In our tests on four compounds of Pb, formation energies lay 0.12 eV per atom below measured enthalpies on average without the coupling, and 0.03 below with it.", "The hull is built from a list of measured and predicted phases of these elements, in the same method. Most of those were relaxed by a learned potential and then loosely by DFT, which in a few left the potential's cell as it was.", "A label such as Cs1 counts that element's sites, in the structure's order.", "Our list of phases has no other structure of this formula, so none was compared.", "Sm is calculated as trivalent, with its 4f electrons held in the core, so their moment and levels are left out. Its PAW file is pslibrary's, regenerated with an added f projector that was set by agreement with VASP.", "Without spin–orbit coupling, the gap in r²SCAN+rVV10 of a compound of Pb, Bi or Po can be far wider than the real one, as it is in PbTe and Bi₂Te₃.", "With spin–orbit coupling a gap in r²SCAN+rVV10 is usually too narrow, so it needn't be nearer the real one than the gap without."], "structure": {"cell": {"a": 7.942, "b": 13.757, "c": 9.24, "beta": 106.65}, "sites": [["Cs", "2a", 0, 0, 0], ["Cs", "4g", 0, 0.333, 0], ["Sm", "4h", 0, 0.1667, 0.5], ["Bi", "2d", 0, 0.5, 0.5], ["Te", "4i", 0.2311, 0, 0.6946], ["Te", "8j", 0.2317, 0.3331, 0.6943]], "relaxed_in": "r²SCAN+rVV10", "before_relaxation": {"source": "a calculated one from the Alexandria database", "space_group": "C2/m", "cell": {"a": 8.054, "b": 13.951, "c": 9.32, "beta": 106.75}, "sites": [["Cs", "2a", 0, 0, 0], ["Cs", "4g", 0, 0.3333, 0], ["Sm", "4h", 0, 0.1667, 0.5], ["Bi", "2d", 0, 0.5, 0.5], ["Te", "4i", 0.23, 0, 0.6927], ["Te", "8j", 0.2313, 0.3329, 0.6926]]}}, "values": {"formation_energy_eV_per_atom": -1.362, "energy_above_hull_meV_per_atom": 5, "band_gap_eV": 2.09, "gap_is_direct": false, "least_direct_gap_eV": 2.38, "density_g_per_cm3": 5.75, "volume_Å3_per_atom": 40.3, "magnetic_order_without_4f_moments": "none", "formation_energy_with_spin_orbit_eV_per_atom": -1.335, "band_gap_with_spin_orbit_eV": 1.54, "least_direct_gap_with_spin_orbit_eV": 1.61, "dimensions_of_bonding": 3, "is_polar": false, "nearest_neighbours_Å": {"Bi–Te": 3.16, "Sm–Te": 3.16, "Cs–Te": 3.78}, "neighbours": {"Cs1": "6 Te (2 at 3.78 and 4 at 3.79 Å)", "Cs2": "6 Te (2 at 3.78 and 4 at 3.79 Å)", "Sm": "6 Te at 3.16 Å [SmTe₆ octahedron, angles 87 to 93°]", "Bi": "6 Te at 3.16 Å [BiTe₆ octahedron, angles 87 to 93°]", "Te1": "2 Sm at 3.16 Å, 1 Bi at 3.16 Å and 3 Cs (1 at 3.78 and 2 at 3.79 Å)", "Te2": "2 Sm at 3.16 Å, 1 Bi at 3.16 Å and 3 Cs (1 at 3.78 and 2 at 3.79 Å)"}, "lowest_mixture_of_other_formulas": [{"formula": "CsSmTe2", "space_group": "R-3m", "share_of_atoms": 0.667, "formation_energy_eV_per_atom": -1.679, "structure_is_by_analogy": true}, {"formula": "CsBiTe2", "space_group": "R-3m", "share_of_atoms": 0.333, "formation_energy_eV_per_atom": -0.742, "structure_is_by_analogy": true}], "energy_above_that_mixture_meV_per_atom": 5}, "notes_on_the_results": {"notes": ["Through its 6 Te, Sm shares edges with 3 Sm and 3 Bi. Through its 6 Te, Bi shares edges with 6 Sm. That count leaves out Cs.", "The formation energy is relative to bcc Cs, rhombohedral Sm (with weak antiferromagnetic 5d moments in r²SCAN+rVV10; another order or stacking of that metal may lie slightly lower), rhombohedral Bi and trigonal Te.", "Formation energies here have false steps from one lanthanide to the next. The energy above the hull mostly cancels these steps. These calculations overstate the lanthanides' contraction. In our r²SCAN tests against measured cells, insulators' volumes were typically 2% too large with Pr or Nd and 1 to 2% too small with Dy to Tm, against 0.5% too large with Y, La or Lu. Sm's empty 4f level may really lie below the conduction band, and narrow the gap.", "No moments survive from a start with parallel spins.", "The band gap is indirect, from a point near k = (0.01, 0.21, −0.03) to the zone-boundary point k = (0, 1, 0). The least direct gap lies at the zone-boundary point k = (0, 1, 0). Here k is in the reciprocal axes of the conventional cell.", "The earlier builds can't add it with PAW files that hold 4f electrons in the core. The two runs' gaps are 1.54 eV with the coupling and 2.09 eV without it, and the gap that is given adds that change to the ground state's own."], "on_the_method": {"known_error": "On compounds with a large volume per atom in our tests, it missed measured formation enthalpies by 0.06 eV per atom and volumes by 1.7% on average. Its competing phases and elements may have used any of our builds. Put on one zero, their energies agreed within 0.13 meV per atom in nine of ten, but about one magnetic run in fifty ended in another state."}}, "run_times": {"relaxation_and_ground_state": ["The learned potential PET-OMat, first guess at the structure, which DFT may not use (12 atoms): 8 s on 4 vCPUs (AMD EPYC).", "Our DFT code, r²SCAN+rVV10 single point (12 atoms, 3×3×3 k-mesh, spin-polarised): 42 s on 4 vCPUs (Intel Xeon).", "Our DFT code, r²SCAN+rVV10 relaxation, 2 runs (12 atoms): 14 s (3×3×3 k-mesh, 6 steps) and 48 s (100 k-points, 2 steps) on 16 vCPUs (Intel Xeon).", "Our DFT code, r²SCAN+rVV10 single point with band energies, 3 runs (12 atoms, 3×3×3 k-mesh): from 11 s (bands at 65 k-points) to 18 s (bands at 52 k-points) on 16 vCPUs (Intel Xeon), summing to 41 s.", "Our DFT code, r²SCAN+rVV10 single point with band energies (12 atoms, 3×3×3 k-mesh, bands at 15 k-points): 32 s on 4 vCPUs (Intel Xeon).", "Our DFT code, r²SCAN+rVV10 single point with band energies (12 atoms, 18 k-points, bands at 12 k-points): 22 s on 4 vCPUs (Intel Xeon).", "Our DFT code, r²SCAN+rVV10+SOC single point with band energies (12 atoms, 18 k-points, bands at 12 k-points, with a search for the band edges over many further k-points): 2.5 min on 4 vCPUs (Intel Xeon).", "Together these used 44 vCPU-minutes."]}}